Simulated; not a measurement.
{"formula": "Ta2V2Mo3", "space_group": "C2/m", "property": "plasma frequency and Fermi velocity", "method": {"name": "r²SCAN", "program": "The DFT code and BoltzTraP2 26.3.1", "known_error": "In our tests on 28 metals, its plasma frequencies missed the measured ones by 13% in the median and were mostly too high, most of all in the magnets Fe and FeSn, at 1.7 and 2.6 times the measured."}, "notes": ["BoltzTraP2 interpolated the bands from 12128 irreducible k-points. The sums over the Fermi surface are at 300 K, without spin–orbit coupling. The plasma frequency is Drude's, unscreened. All electrons are taken to have one mean free path λ, which isn't calculated. Correlations that make electrons heavier are left out."], "structure": {"cell": {"a": 9.503, "b": 4.431, "c": 5.198, "beta": 95.03}, "sites": [["Ta", "4i", 0.429, 0, 0.7194], ["V", "4i", 0.1417, 0, 0.577], ["Mo", "2a", 0, 0, 0], ["Mo", "4i", 0.2808, 0, 0.1517]], "relaxed_in": "r²SCAN", "starting_structure": "a calculated one from the Alexandria database"}, "values": {"plasma_frequency_eV": 5.76, "rms_fermi_velocity_1e5_m_per_s": 4.89, "resistivity_times_mean_free_path_1e-16_ohm_m2": 8.0, "lowest_plasma_frequency_eV": 5.31, "highest_plasma_frequency_eV": 6.39, "resistivity_times_mean_free_path_along_best_axis_1e-16_ohm_m2": 6.63, "resistivity_times_mean_free_path_along_worst_axis_1e-16_ohm_m2": 8.94}, "ground_state": {"method": "r²SCAN", "program": "dft", "energy_above_hull_meV_per_atom": 85, "magnetic_order": "none"}, "notes_on_the_results": {"notes": ["The plasma frequency is 6.39 eV at 27° from c, 5.51 at 2° from [101] and 5.31 along b, with a root mean square of 5.76. On their own k-mesh, these sums have 0.82 states per eV and atom at the Fermi level.", "The resistivity times λ is 6.63 × 10⁻¹⁶ Ω m² at 22° from c, 8.90 along b and 8.94 at 3° from [101], with a harmonic mean of 8.00."]}, "run_times": {"this_property": ["r²SCAN single point with band energies, 17 runs (7 atoms, 480 k-points): from 8 s (bands at 186 k-points) to 25 s (bands at 1,732 k-points) on 16 vCPUs, summing to 4.2 min.", "BoltzTraP2, band interpolation and Boltzmann transport, 3 runs (7 atoms, 7 bands): from 6 s (186 irreducible k-points) to 13 s (1,411 irreducible k-points) on 4 vCPUs (AMD EPYC), summing to 26 s.", "BoltzTraP2, band interpolation and Boltzmann transport, 2 runs (7 atoms, 7 bands): 43 s (4,237 irreducible k-points) and 7.9 min (12,128 irreducible k-points) on 32 vCPUs.", "Together these used 5.7 vCPU-hours."]}}